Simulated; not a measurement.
{"formula": "La3SiTe2", "space_group": "Immm", "property": "Bader charges", "method": {"name": "r²SCAN+rVV10, with Bader's analysis of the density", "program": "our DFT code", "known_error": "In our tests on over 100 crystals, our DFT code's and VASP's mean charges of an element differed by 0.01 e in the median, and by about 0.3 e at most, in perchlorates, where our DFT code's match a calculation with all the electrons."}, "notes": ["A Bader charge is not an oxidation state: in a salt it's usually smaller, and in an alloy it also counts how the atoms share the space.", "Our own script averages the atoms' charges, and gives any maximum of the density on a bond between two like atoms of a non-metal or metalloid to those atoms.", "Electrons between the atoms, as in an electride, count as an atom's unless the density has a maximum there.", "The values leave out spin–orbit coupling."], "values": {"mean_charges_e": {"La": 1.55, "Si": -1.93, "Te": -1.36}, "mean_basin_volumes_Å3": {"La": 24.4, "Si": 38.6, "Te": 42.3}}, "structure": {"cell": {"a": 4.488, "b": 6.384, "c": 13.726}, "sites": [["La", "2a", 0, 0, 0], ["La", "4i", 0, 0, 0.3499], ["Si", "2d", 0.5, 0, 0.5], ["Te", "4j", 0.5, 0, 0.1718]], "relaxed_in": "r²SCAN+rVV10", "starting_structure": "a guess, made by putting other elements into a structure that a learned potential had relaxed, and scaling its cell"}, "ground_state": {"method": "r²SCAN+rVV10", "program": "our DFT code", "energy_above_hull_meV_per_atom": 15, "magnetic_order": "none"}, "notes_on_the_results": {"notes": ["The remaining notes are on the crystal's structure and ground state.", "The crystal lies 15 meV per atom above another structure of this formula, one from Alexandria in space group Fddd."]}, "run_times": {"this_property": ["Our DFT code, r²SCAN+rVV10 single point with Bader charges (6 atoms, 480 k-points): 59 s on 4 vCPUs (Intel Xeon)."]}}